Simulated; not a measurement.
{"formula": "ZnMnCr2O6", "space_group": "R3", "property": "lattice thermal conductivity", "of": {"temperature_K": 600}, "method": {"name": "the phonons' Boltzmann equation with three-phonon, four-phonon and isotope scattering but none by spins, and wave-like tunnelling between branches, on forces from r²SCAN+U", "program": "The DFT code, phono3py 4.13 and FourPhonon 1.3, with our own scripts for the force constants", "known_error": "In our test of r²SCAN near 300 K on 44 crystals that are bonded in three dimensions, it lay typically 13% above single crystals' measured values and 50% above polycrystals', and one in ten was off by a factor of 2. None of those was a metal or a magnet, or held hydrogen."}, "notes": ["The crystal is taken as perfectly ordered, and any mixing of its elements on one kind of site, as in a solid solution, would usually lower the conductivity, and greatly if their masses differ widely.", "The conductivity is a mean over directions, for the perfect lattice as it is at 0 K, whether or not that survives to this temperature.", "The force constants were fitted to the forces in 142 randomly displaced supercells, with Born charges found by perturbation theory with PBEsol+U, on the crystal as relaxed in that, with a U of 2.8 eV on Cr and 3.9 eV on Mn.", "The forces are those of the ferromagnetic state that was calculated, at 0 K. Heat that the spins carry is left out, and so is their scattering of phonons. That scattering would lower the lattice's part, above all where the spins are disordered. In our test at 300 K, MnF₂, MnO and MnTe, and NiO and Fe₂O₃ with a U, came out at 0.7 to 1.4 times their measured conductivities, but Cr₂O₃ at 3.4 times.", "The strongest bonds set the cubic forces' share, which says little of a loosely held atom.", "The carriers' medians are weighted by the heat that each mode carries, and that of the free path needn't be the product of the other two. These medians follow whichever modes still carry the heat, so more scattering can raise them.", "Branches are counted from the lowest at each wavevector.", "The phonons' mesh has 1,089 wavevectors, and a listed mode's share of the heat is that of all its equivalent wavevectors together. The modes nearest Γ also stand for the longer waves that the mesh misses, so their shares, and those of the lowest frequencies, depend on the mesh.", "Tunnelling between branches is in the conductivity, and is left out of the shares of the heat and of the medians.", "An element's sites are numbered in the order in which the structure lists them.", "The heat capacity and the diffusivity too are the vibrations' alone.", "Wavevectors q are in the reciprocal axes of the conventional cell.", "The remaining notes are on the crystal's structure and ground state.", "In our tests on oxides, the gap in r²SCAN with a U missed measured ones by 0.5 eV on average, and was about as often too wide as too narrow.", "r²SCAN+U can choose the wrong magnetic order, or give one to a crystal that really has none."], "values": {"conductivity_W_per_m_K": 5.9, "conductivity_by_axis_W_per_m_K": {"a": 6.1, "b": 6.1, "c": 5.5}, "isotopically_pure_conductivity_W_per_m_K": 5.9, "conductivity_in_100_nm_grains_W_per_m_K": 4.1, "conductivity_by_axis_within_one_100_nm_grain_W_per_m_K": {"a": 4.3, "b": 4.3, "c": 3.8}, "frequency_below_which_heat_is_carried_in_100_nm_grains_cm-1": {"50%": 97, "90%": 282}, "percent_of_heat_by_the_lowest_three_branches_in_100_nm_grains": 73, "lattice_thermal_diffusivity_mm2_per_s": 1.5, "isochoric_heat_capacity_MJ_per_m3_K": 3.89, "heat_carriers": {"median_free_path_nm": 36, "median_speed_km_per_s": 4.1, "median_lifetime_ps": 6.9, "percent_of_heat_capacity_that_carries_half_the_heat": 0.38}, "frequency_below_which_heat_is_carried_cm-1": {"50%": 81, "90%": 246}, "percent_of_heat_by_frequency_cm-1": {"0 to 50": 21, "50 to 100": 45, "100 to 150": 15, "150 to 200": 4, "200 to 250": 5, "250 to 300": 4, "300 to 350": 2, "over 350": 3}, "percent_of_heat_by_branch": {"1": 24, "2": 33, "3": 25, "4": 3, "5": 1, "6": 3, "7 to 30": 11}, "modes_that_carry_the_most_heat": [{"branch": 3, "at": "q = (1/11, 0, 0)", "equivalent_wavevectors": 6, "frequency_cm-1": 57, "speed_km_per_s": 8.1, "lifetime_ps": 20, "percent_of_heat": 9.0}, {"branch": 2, "at": "q = (1/11, 0, 0)", "equivalent_wavevectors": 6, "frequency_cm-1": 32, "speed_km_per_s": 4.5, "lifetime_ps": 34, "percent_of_heat": 4.6}, {"branch": 3, "at": "q = (0, 0, 1/3)", "equivalent_wavevectors": 2, "frequency_cm-1": 62, "speed_km_per_s": 7.3, "lifetime_ps": 25, "percent_of_heat": 4.2}, {"branch": 1, "at": "q = (0, 1/11, 1/3)", "equivalent_wavevectors": 6, "frequency_cm-1": 45, "speed_km_per_s": 4.1, "lifetime_ps": 31, "percent_of_heat": 3.6}, {"branch": 1, "at": "q = (1/11, 0, 0)", "equivalent_wavevectors": 6, "frequency_cm-1": 29, "speed_km_per_s": 4.3, "lifetime_ps": 29, "percent_of_heat": 3.6}, {"branch": 3, "at": "q = (1/11, 0, 1/3)", "equivalent_wavevectors": 6, "frequency_cm-1": 85, "speed_km_per_s": 7.5, "lifetime_ps": 7.1, "percent_of_heat": 2.8}, {"branch": 2, "at": "q = (0, 1/11, 1/3)", "equivalent_wavevectors": 6, "frequency_cm-1": 48, "speed_km_per_s": 4.4, "lifetime_ps": 20, "percent_of_heat": 2.8}, {"branch": 2, "at": "q = (1/11, 0, 1/3)", "equivalent_wavevectors": 6, "frequency_cm-1": 46, "speed_km_per_s": 4.2, "lifetime_ps": 19, "percent_of_heat": 2.4}], "heat_capacity_weighted_anharmonic_linewidth_percent_of_frequency": 2.1, "cubic_forces_at_classical_thermal_displacements_percent_of_harmonic": 19, "four_phonon_percent_of_heat_carrying_phonons_scattering": 12, "tunnelling_percent_of_conductivity": 7}, "structure": {"cell": {"a": 4.999, "c": 13.525}, "sites": [["Zn", "3a", 0, 0, 0], ["Mn", "3a", 0, 0, 0.4803], ["Cr", "3a", 0, 0, 0.2822], ["Cr", "3a", 0, 0, 0.7903], ["O", "9b", 0.0161, 0.2998, 0.3861], ["O", "9b", 0.0205, 0.674, 0.5468]], "relaxed_in": "r²SCAN+U (U = 1.7 eV on Mn and 1 eV on Cr)", "starting_structure": "a calculated one from the Alexandria database"}, "ground_state": {"method": "r²SCAN+U", "program": "dft", "energy_above_hull_meV_per_atom": 48, "magnetic_order": "ferromagnetic"}, "notes_on_the_results": {"notes": ["The conductivity would be 13% higher without four-phonon scattering, and 1% lower in the relaxation-time approximation.", "Our own correction for the longest sound waves, which phono3py's mesh samples poorly, gives 15% of the conductivity.", "The grains' walls are taken to scatter every phonon. The conductivity in grains includes 0.40 W/(m K) of tunnelling, which was calculated again with the walls' scattering added to the modes' widths. The values by axis within one grain include tunnelling.", "Tunnelling isn't calculated again for the mean values without four-phonon scattering and with one isotope of each element, but is held at 0.40 W/(m K).", "By the fitted force constants, the lowest optical mode at Γ is 141 cm⁻¹, moving the atoms mostly along c, with 74% of its kinetic energy on Zn and 11% on Cr (11% on Cr1); and the lowest mode of the waves that double the cell, at q = (1/2, 0, 1/2), is 117 cm⁻¹, moving the atoms mostly along c, with 83% of its kinetic energy on Zn and 10% on Cr. A mode can be low because its atoms are heavy, so these shares needn't show which atom is held most loosely.", "A separate calculation of its harmonic spectrum, by frozen waves, found no imaginary mode at its own wavevectors."]}, "run_times": {"this_property": ["Drawing of randomly displaced supercells: 2 s on 4 vCPUs (Intel Xeon).", "r²SCAN+U single point, 146 runs (spin-polarised): from 10 s (40 atoms, 12 k-points) to 80 s (50 atoms, 16 k-points) on 16 vCPUs (Intel Xeon), summing to 49 min.", "PBEsol+U single point, 2 runs (10 atoms, spin-polarised): 7 s (98 k-points) and 20 s (432 k-points) on 4 vCPUs (Intel Xeon).", "PBEsol+U relaxation (10 atoms, 98 k-points, spin-polarised, 6 steps): 13 s on 4 vCPUs (Intel Xeon).", "PBEsol+U single point with band energies, 2 runs (10 atoms, 432 k-points, spin-polarised): 18 s (bands at 29 k-points) and 25 s (bands at 92 k-points) on 4 vCPUs (Intel Xeon).", "PBEsol+U DFPT permittivity and Born charges with their ground state (10 atoms, 6×6×6 k-mesh, further k-points of its own for the field's response, spin-polarised): 28 s on 16 vCPUs (Intel Xeon).", "phono3py and FourPhonon, phonon Boltzmann transport with three-phonon scattering and randomly sampled four-phonon processes, after a fit of force constants to given forces (10 atoms, 1,089 three-phonon q-points): 3.4 min on 16 vCPUs (AMD EPYC).", "Together these used 14 vCPU-hours."]}}